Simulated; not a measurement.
{"formula": "ZnInAlTe4", "space_group": "I-4", "property": "spin–orbit splittings at the band edges", "method": {"name": "r²SCAN with spin–orbit coupling", "program": "dft", "known_error": "In our tests on 11 semiconductors with no atom heavier than tellurium, r²SCAN's split-off energies were typically 5% under the measured ones (in Carrier and Wei, arXiv:cond-mat/0403409), while its gaps are usually too narrow, and its spin splittings have had only one test against measurement (Sakano et al., arXiv:1205.3005)."}, "notes": ["The bands, and so the gap, were made self-consistent with spin–orbit coupling, with no atom moved.", "Coordinates of k are in the reciprocal axes of the conventional cell.", "The remaining notes are on the crystal's structure and ground state.", "The gap in r²SCAN+rVV10 is typically 20 to 30% too narrow, by our tests.", "With spin–orbit coupling a gap in r²SCAN+rVV10 is usually too narrow, so it needn't be nearer the real one than the gap without."], "values": {"r²SCAN_gap_without_the_coupling_eV": 1.51, "r²SCAN_gap_with_the_coupling_eV": 1.26, "valence_top_at": "Γ", "conduction_bottom_at": "zone-boundary point k = (0, 0, 1)", "valence_split_off_energy_eV": 0.8, "valence_spin_splitting_meV": 0, "valence_spin_splitting_coefficient_α_eV_Å": 0.17, "conduction_spin_splitting_meV": 0, "conduction_spin_splitting_coefficient_α_eV_Å": 0.21}, "structure": {"cell": {"a": 6.027, "c": 12.259}, "sites": [["Zn", "2a", 0, 0, 0], ["In", "2c", 0, 0.5, 0.25], ["Al", "2b", 0, 0, 0.5], ["Te", "8g", 0.2211, 0.2749, 0.627]], "relaxed_in": "r²SCAN+rVV10", "starting_structure": "a calculated one from the Open Quantum Materials Database"}, "ground_state": {"method": "r²SCAN+rVV10", "program": "dft", "energy_above_hull_meV_per_atom": 1, "magnetic_order": "none"}, "notes_on_the_results": {"notes": ["Without the coupling, the valence edge at Γ has three levels within 54 meV. With it, the second pair of levels there lies 30 meV lower than the first, and the third 818 meV lower. That fits one threefold level which the crystal field has split, with a split-off energy of 801 meV, though the levels' orbitals weren't examined.", "Without the coupling, the conduction edge isn't a threefold level that lies clear of the other bands, so it gets no split-off energy.", "Spins at the valence edge: the band's two branches lie within 1 meV of each other. Near Γ they part by 2αk, with a linear coefficient α of 0.17 eV Å across [0 0 1] and next to nothing along it. The two branches carry next to no spin.", "Spins at the conduction edge: the band's two branches lie within 1 meV of each other. Near the zone-boundary point k = (0, 0, 1) they part by 2αk, with a linear coefficient α of 0.21 eV Å across [0 0 1] and next to nothing along it. The spins turn the opposite way to k as k goes round the point, in Dresselhaus's pattern. Their component along any one axis makes up at most 50% of their squared length, with each direction of k weighted by its splitting squared. Rashba's pattern makes up 0% of the spins' squared length, with the same weights."]}, "run_times": {"this_property": ["r²SCAN single point, 2 runs (7 atoms): 9 s (4×4×4 k-mesh) and 14 s (200 k-points) on 4 vCPUs (AMD EPYC).", "r²SCAN single point with band energies, 3 runs (7 atoms, 4×4×4 k-mesh): from 8 s (bands at 6 k-points) to 18 s (bands at 62 k-points) on 4 vCPUs (AMD EPYC), summing to 40 s.", "r²SCAN+SOC single point with band energies (7 atoms, 4×4×4 k-mesh, with a search for the band edges over many further k-points): 25 s on 16 vCPUs (AMD EPYC).", "Together these used 11 vCPU-minutes."]}}